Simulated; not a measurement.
{"property": "formation energy and charge levels of a defect in a 2D semiconductor or insulator", "host": "monolayer TiS₃ (ZrSe₃ type)", "formula": "TiS3", "defect": "Se on an outer site of S", "symbol": "Se_S", "series": ["Atoms on an outer site of S, in monolayer TiS₃, with what is put in changing", "Monolayers with Se on the site of an anion, with the host changing"], "method": "Plane-wave PAW DFT in our DFT code, on a free-standing monolayer that repeats only in its plane, with no symmetry and no vibrations. r²SCAN+rVV10 made 88 rough relaxations in a cell of 64 sites at one k-point, from different sites, remade bonds, random moves and net spins, and from the lowest neutral shapes among 120 relaxations in a learned potential. The search had no starts from the learned potential PET-MAD. In 3,051 other cases its starts gave a neutral form over 0.1 eV (4% of a typical gap) below the other first starts' in 1.0%, and such a form of another defect in 2.4%. That test covered only neutral states. r²SCAN+rVV10 relaxed the lowest few at each charge in the main cell of 192 sites at Γ, and HSE06, which has no dispersion here, relaxed the lowest few of those, and each charge's shape at the next. r²SCAN+rVV10 also tried HSE06's lowest. rev-vdW-DF2 relaxed only r²SCAN+rVV10's lowest, or failing that HSE06's. Each of these three functionals has its own lattice, which is held. Forces were brought under 0.025 eV/Å. The charges from −2 to +2 were tried. The screened hybrid is a single point on HSE06's structure. It is r²SCAN with a share of exact exchange that follows the sheet's calculated screening, from 8% at short range to 100% at long range. Spin–orbit coupling is only in the values that name it, which are single points with any moment along the normal. Each listed charge's lowest state in the main cell was tested by our DFT code's search for lower electronic states. A charged cell is corrected to a lone defect by our own form of the dielectric-slab correction (after Komsa and others, Phys. Rev. X 4, 031044), with r²SCAN+rVV10's static polarisabilities and the far atoms' potentials.", "lab_check_and_known_error": "This kind missed its lab check for levels, sites and ionisation energies, and passed it for the type of doping. The levels were measured by tunnelling in Mo and W dichalcogenides on substrates, while these sheets are free, and are themselves uncertain by 0.1 to 0.35 eV. With spin–orbit shifts added, HSE06's one-electron levels missed 21 measured depths by 0.30 eV on average (14% of the gap, against a mark of 10%), mostly by being shallower, and ordered 87% of clearly different pairs rightly. Its charge transition levels missed 12 by 0.29 eV (15%), the screened hybrid's by 0.27 (14%), and both ordered only 55% rightly. HSE06 had the measured type of doping in 24 of 26 cases, and the site, shape or spin in 10 of 14, some of them measured on thicker crystals, and two hosts' ionisation energies missed by 3% on average. Before doubtful measurements were set aside those were 25 of 29, 10 of 15 and, for three hosts, 6%. No formation energy was checked against a measurement. In r²SCAN+rVV10, and mostly in Mo and W dichalcogenides, a cell about twice as large moved formation energies and levels by 0.02 eV on average (under 1% of the mean energy or gap), though a shallow carrier's can move by 0.2. In that functional VASP repeated 49 formation energies to 0.02 eV on average (0.7% of their mean size), and 99 levels to under 0.01 eV (0.3% of the gap). In 59 cases from across this kind, a search with three times the starts found an HSE06 state that was over 0.1 eV lower (4% of a typical gap) at 10 of 195 charges, by up to 0.85 eV, though at none in a Mo or W dichalcogenide.", "definitions": "A defect counts as named while its guests stay near their sites and no other atom leaves its own by most of a bond. Other defects of the same atoms, such as swaps, weren't searched in full. Charge transition levels are thermodynamic, between the lowest shapes and spins found at each charge, and include the weakly screened energy of charging a sheet in vacuum. Of the band gaps, only the screened hybrid's and G₀W₀'s have that energy too, so a level just beyond another method's edge (a negative depth) can be inside a free sheet's gap. The screened hybrid's depths can be a few tenths of an eV too large, as its gap is mostly wider than G₀W₀'s and lacks spin–orbit coupling. A substrate or a dielectric would narrow the gap, and make donors and acceptors shallower. A carrier spreads over the cell if its mean weight on the outer half of the atoms is over 60% of that on all. A charge that is only such a carrier isn't counted, and a method that doesn't hold a charge has no value for its levels. A defect that is positive at mid-gap acts as a donor, and one that is negative as an acceptor, while a neutral one may still be a deep trap. There two charges are given where a level lies within 0.1 eV, and a neutral defect's spread carrier counts as given up. The screening length is 2π times the in-plane polarisability. One-electron levels are Kohn–Sham eigenvalues above that method's valence band, aligned by the far atoms with no charge correction. They're among the ten bands on either side of the last filled one, less those that spread over the cell. Without spin or spin–orbit coupling each holds two electrons. HSE06's solid reservoirs have r²SCAN+rVV10's cells, which are scaled to its own minimum unless they hold layers, chains or molecules. In a limit that is rich in one of the host's elements, the monolayer sets the other's, and no further compound is considered. A method in which the monolayer is unstable against its elements has no such limits. Heights count from the bent sheet, and nearest atoms are in Å from the defect's middle, with z along the normal. Moments are Hirshfeld's. A small v is a vacancy.", "notes": ["In r²SCAN+rVV10 the level to the charge +2 lies well inside the valence band, and isn't listed.", "In r²SCAN+rVV10 the level to the charge +1 lies well inside the valence band, and isn't listed.", "At the charge -1, r²SCAN+rVV10 didn't hold a further electron at the defect.", "In r²SCAN+rVV10 the level to the charge -2 lies well inside the conduction band, and isn't listed."], "host_values": {"lattice_constants_Å": {"HSE06": [3.395, 5.007], "r²SCAN+rVV10": [3.401, 5.007], "rev-vdW-DF2": [3.396, 4.993]}, "bonds_in_HSE06_Å": {"S–S": [2.03], "Ti–S": [2.44, 2.47, 2.66]}, "band_gap_eV": {"HSE06": 1.09, "screened hybrid": 1.51, "r²SCAN+rVV10": 0.52, "rev-vdW-DF2": 0.3, "r²SCAN+rVV10 with spin–orbit coupling": 0.52, "G₀W₀ from r²SCAN, on HSE06's structure": 1.37}, "valence_band_from_the_vacuum_eV": {"HSE06": -5.76, "screened hybrid": -6.03, "r²SCAN+rVV10": -5.59, "rev-vdW-DF2": -5.58, "r²SCAN+rVV10 with spin–orbit coupling": -5.59}, "static_screening_length_in_r²SCAN+rVV10_Å": 69.6, "formation_energy_eV_per_formula_unit": {"HSE06": -4.48, "r²SCAN+rVV10": -4.47, "rev-vdW-DF2": -4.16}}, "formation_energy_when_neutral_eV": {"from solid Se (P3_121) and α-S": {"HSE06": 0.23, "r²SCAN+rVV10": 0.27, "rev-vdW-DF2": 0.29}, "on the two limits": "They are lower bounds, since a guest's own compounds with the host's elements may form first, which can raise them by several eV.", "Ti-rich, with Se from solid Se (P3_121)": {"HSE06": -1.27, "r²SCAN+rVV10": -1.22, "rev-vdW-DF2": -1.1}, "S-rich, with Se from solid Se (P3_121)": {"HSE06": 0.23, "r²SCAN+rVV10": 0.27, "rev-vdW-DF2": 0.29}}, "charge_with_the_Fermi_level_at_mid_gap": {"HSE06": "0", "screened hybrid": "0", "r²SCAN+rVV10": "0", "rev-vdW-DF2": "0"}, "charges_stable_within_the_gap": {"HSE06": [0], "screened hybrid": [0]}, "charge_transition_levels": [], "agreement_of_the_methods": "HSE06, r²SCAN+rVV10 and rev-vdW-DF2 agree on the sign of the formation energy from the elements, and span 0.06 eV, or 21% of the largest. HSE06, screened hybrid, r²SCAN+rVV10 and rev-vdW-DF2 agree on its charge at mid-gap.", "states": [{"charge": 0, "method": "HSE06", "net_spin_μB": 0, "structure": "One Se lies 0.25 Å outwards from a site of S, with 1 S at 2.16 Å and 2 Ti at 2.64 Å.", "Bader_charges_e": ["Se -0.22"], "one_electron_levels_in_the_gap_eV": {"HSE06": [], "r²SCAN+rVV10 with spin–orbit coupling": []}, "nearest_atoms": ["Se 0.00 0.00 3.07", "S 0.00 -2.14 2.73", "Ti -1.71 -1.04 1.34", "Ti 1.71 -1.04 1.34", "S -0.01 2.93 2.77", "S -1.70 1.45 0.44", "S 1.70 1.45 0.44", "S 0.00 -1.03 -0.41", "S -3.44 -0.03 2.81", "S 3.43 -0.03 2.81"]}], "lowest_neutral_shapes_of_the_search": [{"method": "r²SCAN+rVV10, roughly, in the small cell", "above_the_lowest_eV": 0.0, "net_spin_μB": 0, "structure": "One Se lies 0.24 Å outwards and 0.05 Å sideways from a site of S, with 1 S at 2.18 Å and 2 Ti at 2.64 and 2.66 Å."}, {"method": "r²SCAN+rVV10, roughly, in the small cell", "above_the_lowest_eV": 1.17, "net_spin_μB": 0, "structure": "One S lies 1.01 Å sideways from a site of S, with 1 Se at 2.11 Å and 2 Ti at 2.41 Å. One Se lies 2.07 Å outwards and 0.99 Å sideways from a site of S, with 1 S at 2.11 Å. A site of S is empty, and around it Ti–Ti is 3.61 Å, against 3.40 Å in the perfect sheet. Those two sites are 2.03 Å apart, in one plane of atoms."}], "run_times": ["r²SCAN+rVV10 single point in our DFT code (64 atoms): 19 s on 4 vCPUs (AMD EPYC).", "r²SCAN+rVV10 rough relaxations of the search, up to eight in turn, in our DFT code, 18 runs (64 atoms): 69 to 1,246 s each on 4 vCPUs (AMD EPYC 9755).", "relaxations with a learned potential, and not DFT (64 atoms): 9 s on one shared H100.", "r²SCAN+rVV10 single point in our DFT code, 3 runs (192 atoms): 58 to 137 s each on 16 vCPUs (AMD EPYC, AMD EPYC 9755).", "r²SCAN+rVV10 relaxation in our DFT code, 13 runs (192 atoms): 142 to 1,331 s each on 16 vCPUs (AMD EPYC 9755).", "HSE06 single point in our DFT code (192 atoms): 14 s on one H200.", "HSE06 relaxation in our DFT code (192 atoms): 13 s on one H100.", "HSE06 search for a lower electronic state in our DFT code (192 atoms): 74 s on one H100.", "r²SCAN+rVV10 search for a lower electronic state in our DFT code (192 atoms): 1,232 s on 16 vCPUs (AMD EPYC 9755).", "screened hybrid single point in our DFT code (192 atoms): 42 s on one H200.", "screened hybrid single point with a search for a lower electronic state in our DFT code (192 atoms): 65 s on one H100.", "rev-vdW-DF2 single point in our DFT code (192 atoms): 39 s on 16 vCPUs (AMD EPYC).", "rev-vdW-DF2 relaxation with a search for a lower electronic state in our DFT code (192 atoms): 239 s on 16 vCPUs (AMD EPYC 9755).", "r²SCAN+rVV10 spin–orbit single point in our DFT code (192 atoms): 20 s on one H200.", "r²SCAN+rVV10 spin–orbit single point with a search for a lower electronic state in our DFT code (192 atoms): 27 s on one H100."]}